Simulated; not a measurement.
{"formula": "Sc2Rh3Si5", "space_group": "Ibam", "property": "relaxed structure and formation energy", "method": {"name": "r²SCAN", "program": "dft", "known_error": "On alloys and other crystals with few anions or none in our tests, it missed measured formation enthalpies by 0.05 eV per atom and volumes by 1.5% on average. Its competing phases and elements may have used any of our builds. Put on one zero, their energies agreed within 0.13 meV per atom in nine of ten, but about one magnetic run in fifty ended in another state."}, "notes": ["A learned potential took the relaxation's first steps, and DFT finished it. No distortion of lower symmetry was looked for, except any that an order of spins or orbitals brings, so the crystal may be unstable against one.", "The hull is built from a list of measured and predicted phases of these elements, in the same method. Most of those were relaxed by a learned potential and then loosely by DFT, which in a few left the potential's cell as it was.", "In our tests the cohesive energies of 22 transition metals missed by 0.4 eV per atom on average, and a compound carries its elements' errors in proportion.", "The states at the Fermi level are averaged over about 0.1 eV.", "A label such as Rh1 counts that element's sites, in the structure's order.", "The formation energy is relative to hcp Sc (ferromagnetic in r²SCAN, unlike the real metal; the moments lower that metal by about 40 meV per Sc atom), fcc Rh and diamond Si."], "caution": "Some of these results are doubtful; see the notes after them.", "values": {"formation_energy_eV_per_atom": -0.91, "energy_above_hull_meV_per_atom": 20, "cohesive_energy_eV_per_atom": 5.68, "band_gap_eV": 0.0, "states_at_fermi_level_per_eV_per_atom": 0.37, "unenhanced_sommerfeld_coefficient_mJ_per_K2_per_mol_of_atoms": 0.87, "density_g_per_cm3": 5.8, "volume_Å3_per_atom": 15.44, "magnetic_order": "none", "dimensions_of_bonding": 3, "is_polar": false, "nearest_neighbours_Å": {"Rh–Si": 2.27, "Sc–Si": 2.9}, "neighbours": {"Sc": "10 Si at 2.90 to 3.16 Å and 7 Rh at 3.01 to 3.36 Å", "Rh1": "6 Si (4 at 2.40 and 2 at 2.50 Å), 2 Rh at 2.79 Å and 4 Sc at 3.36 Å", "Rh2": "5 Si (1 at 2.27, 2 at 2.36 and 2 at 2.38 Å) and 5 Sc at 3.01 to 3.31 Å", "Si1": "4 Rh at 2.38 Å, 2 Si at 2.79 Å and 4 Sc at 3.03 Å", "Si2": "3 Rh (2 at 2.36 and 1 at 2.50 Å), 4 Si (2 at 2.48 and 2 at 2.79 Å) and 4 Sc (2 at 3.11 and 2 at 3.16 Å)", "Si3": "3 Rh (1 at 2.27 and 2 at 2.40 Å), 2 Si at 2.48 Å and 4 Sc (1 at 2.90, 2 at 3.02 and 1 at 3.06 Å)"}, "shortest_distances_of_other_pairs_Å": {"Sc–Sc": 3.88}, "lowest_mixture_of_other_formulas": [{"formula": "ScRhSi2", "space_group": "Pnma", "share_of_atoms": 0.7, "formation_energy_eV_per_atom": -0.95, "structure_is_from": "the Materials Project"}, {"formula": "Rh3Si4", "space_group": "Pnma", "share_of_atoms": 0.175, "formation_energy_eV_per_atom": -0.739, "structure_is_from": "the Materials Project"}, {"formula": "ScRh2Si2", "space_group": "I4/mmm", "share_of_atoms": 0.125, "formation_energy_eV_per_atom": -1.088, "structure_is_by_analogy": true}], "energy_above_that_mixture_meV_per_atom": 20}, "structure": {"cell": {"a": 9.748, "b": 11.349, "c": 5.584}, "sites": [["Sc", "8j", 0.2278, 0.3669, 0], ["Rh", "4a", 0, 0, 0.25], ["Rh", "8j", 0.1106, 0.6409, 0], ["Si", "4b", 0.5, 0, 0.25], ["Si", "8g", 0, 0.2204, 0.25], ["Si", "8j", 0.1605, 0.1037, 0]], "relaxed_in": "r²SCAN", "before_relaxation": {"source": "a calculated one from the Alexandria database", "space_group": "Ibam", "cell": {"a": 9.788, "b": 11.435, "c": 5.608}, "sites": [["Sc", "8j", 0.2287, 0.3666, 0], ["Rh", "4a", 0, 0, 0.25], ["Rh", "8j", 0.1092, 0.6412, 0], ["Si", "4b", 0.5, 0, 0.25], ["Si", "8g", 0, 0.219, 0.25], ["Si", "8j", 0.1618, 0.1036, 0]]}}, "notes_on_the_results": {"notes": ["Another structure of this formula, one built by analogy with a form of Y₂Rh₃Si₅, in space group C2/c, lies 8 meV per atom below the crystal. That structure has a formation energy of −0.918 eV per atom and 15.4 Å³ per atom, and is listed with 20 atoms in its primitive cell. On its own mesh of k-points, that structure's gap is zero in r²SCAN.", "No lower state came from starting with parallel or opposed spins."]}, "run_times": {"relaxation_and_ground_state": ["The learned potential PET-MAD, first guess at the structure, which DFT may not use (20 atoms): 12 s on 4 vCPUs (AMD EPYC).", "r²SCAN single point, 3 runs (20 atoms): from 22 s (32 k-points, spin-polarised) to 28 s (135 k-points, light settings) on 4 vCPUs (Intel Xeon), summing to 73 s.", "r²SCAN single point, 9 runs: from 7 s (20 atoms, 135 k-points, spin-polarised, light settings) to 66 s (40 atoms, 72 k-points, spin-polarised, light settings) on 16 vCPUs, summing to 3.3 min.", "r²SCAN relaxation (20 atoms, 144 k-points, 5 steps): 8 s on 16 vCPUs (AMD EPYC).", "r²SCAN single point with band energies (20 atoms, 144 k-points, bands at 139 k-points): 14 s on 16 vCPUs (AMD EPYC).", "Together these used 64 vCPU-minutes."]}}